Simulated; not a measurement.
{"formula": "Ca2GeS4", "space_group": "Fddd", "property": "effective masses", "method": {"name": "r²SCAN+rVV10 without spin–orbit coupling or phonons, as the bare bands' conductivity masses, averaged over each edge's carriers at 300 K", "program": "The DFT code and BoltzTraP2 26.3.1", "known_error": "In our tests against HSE06 with spin–orbit coupling, r²SCAN's mean masses were 8% off for the electrons of 12 semiconductors and 13% off for the holes of nine, which were mostly too light."}, "notes": ["A carrier's mass is the harmonic mean over directions.", "The distance to the next band is the least at one k-point, among the states within 0.1 eV of the edge.", "Coordinates of k are in the reciprocal axes of the conventional cell.", "The remaining notes are on the crystal's structure and ground state.", "The gap in r²SCAN+rVV10 is typically 20 to 30% too narrow, by our tests."], "caution": "The crystal's structure or ground state is in some doubt; see the notes after the results.", "values": {"electron_mass_mₑ": 0.63, "electron_masses_by_direction_mₑ": {"along b": 0.3, "along c": 1.2, "along a": 1.7}, "electron_density_of_states_mass_mₑ": 0.83, "effective_density_of_conduction_states_at_300_K_per_cm3": 1.9e+19, "conduction_bottom_at": "Γ", "distance_to_the_next_conduction_band_eV": 0.26, "hole_mass_mₑ": 1.1, "hole_masses_by_direction_mₑ": {"along a": 0.6, "along c": 1.5, "along b": 2.4}, "hole_density_of_states_mass_mₑ": 1.8, "effective_density_of_valence_states_at_300_K_per_cm3": 6.1e+19, "valence_top_at": "near k = (0, 0.48, 0)", "distance_to_the_next_valence_band_eV": 0.27}, "structure": {"origin_choice": 2, "cell": {"a": 7.536, "b": 12.172, "c": 15.068}, "sites": [["Ca", "16f", 0.125, 0.4278, 0.125], ["Ge", "8a", 0.125, 0.125, 0.125], ["S", "32h", 0.0417, 0.2592, 0.4514]], "relaxed_in": "r²SCAN+rVV10", "starting_structure": "a calculated one from the Alexandria database"}, "ground_state": {"method": "r²SCAN+rVV10", "program": "dft", "energy_above_hull_meV_per_atom": 53, "magnetic_order": "none"}, "notes_on_the_results": {"notes": ["The remaining notes are on the crystal's structure and ground state.", "The crystal lies 53 meV per atom above another structure of this formula, one from the Materials Project in space group Pnma."]}, "run_times": {"this_property": ["r²SCAN+rVV10 single point with band energies, 6 runs (14 atoms, 32 k-points): from 8 s (bands at 40 k-points) to 20 s (bands at 320 k-points) on 16 vCPUs, summing to 85 s.", "r²SCAN+rVV10 single point with band energies (14 atoms, 32 k-points, bands at 1 k-point): 9 s on 4 vCPUs (AMD EPYC).", "BoltzTraP2, band interpolation and Boltzmann transport (14 atoms, 4 bands, 528 irreducible k-points): 24 s on 4 vCPUs (AMD EPYC).", "Together these used 25 vCPU-minutes."]}}